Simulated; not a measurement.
{"formula": "C6H10ClNO", "space_group": "C2/c", "property": "Bader charges", "method": {"name": "r²SCAN+rVV10, with Bader's analysis of the density", "program": "our DFT code", "known_error": "In our tests on over 100 crystals, our DFT code's and VASP's mean charges of an element differed by 0.01 e in the median, and by about 0.3 e at most, in perchlorates, where our DFT code's match a calculation with all the electrons."}, "notes": ["Sites are numbered by element in the order of the structure's list, and are given only where an element's atoms differ by 0.05 e or more.", "A Bader charge is not an oxidation state: in a salt it's usually smaller, and in an alloy it also counts how the atoms share the space.", "Our own script averages the atoms' charges, and gives any maximum of the density on a bond between two like atoms of a non-metal or metalloid to those atoms.", "The remaining notes are on the crystal's structure and ground state.", "In a crystal of molecules, the gap in r²SCAN+rVV10 was typically 35 to 45% narrower than by G₀W₀ in our tests."], "values": {"mean_charges_e": {"C": 0.34, "H": 0.08, "O": -1.25, "N": -1.34, "Cl": -0.3}, "charges_of_unlike_sites_e": {"C1": 0.03, "C2": 0.02, "C3": 0.37, "C4": 0.03, "C5": 0.08, "C6": 1.54, "H1": 0.01, "H2": 0.03, "H3": 0.02, "H4": 0.02, "H5": 0.03, "H6": 0.03, "H7": 0.02, "H8": 0.13, "H9": 0.03, "H10": 0.52}, "mean_basin_volumes_Å3": {"C": 7.5, "H": 6.2, "O": 17.8, "N": 13.1, "Cl": 29.1}}, "structure": {"cell": {"a": 18.074, "b": 7.19, "c": 10.82, "beta": 102.02}, "sites": [["C", "8f", 0.0893, 0.2347, 0.3792], ["C", "8f", 0.1104, 0.0306, 0.4022], ["C", "8f", 0.1073, 0.038, 0.0342], ["C", "8f", 0.1403, 0.3742, 0.4624], ["C", "8f", 0.1471, 0.3608, 0.6046], ["C", "8f", 0.1909, 0.1942, 0.6691], ["H", "8f", 0.031, 0.2564, 0.3902], ["H", "8f", 0.0544, 0.0049, 0.56], ["H", "8f", 0.0714, 0.0543, 0.8338], ["H", "8f", 0.0899, 0.2697, 0.281], ["H", "8f", 0.1088, 0.1898, 0.0365], ["H", "8f", 0.1208, 0.5147, 0.4333], ["H", "8f", 0.1672, 0.0038, 0.3856], ["H", "8f", 0.1761, 0.483, 0.6508], ["H", "8f", 0.1981, 0.3643, 0.4464], ["H", "8f", 0.2053, 0.0802, 0.1794], ["O", "8f", 0.247, 0.2221, 0.7556], ["N", "8f", 0.1711, 0.0221, 0.6314], ["Cl", "8f", 0.0548, 0.3663, 0.6474]], "relaxed_in": "r²SCAN+rVV10", "starting_structure": "a measured one from the Crystallography Open Database"}, "ground_state": {"method": "r²SCAN+rVV10", "program": "our DFT code", "energy_above_hull_meV_per_atom": 181, "magnetic_order": "none"}, "notes_on_the_results": {"notes": ["The basins leave out 3% of the cell, where the density is under 0.001 electrons per bohr³.", "The remaining notes are on the crystal's structure and ground state.", "Its volume ends 8% smaller than in the measured structure from which it began. The calculation leaves out thermal and zero-point expansion."]}, "run_times": {"this_property": ["Our DFT code, r²SCAN+rVV10 single point with Bader charges (76 atoms, 72 k-points): 39 s on 16 vCPUs (AMD EPYC)."]}}